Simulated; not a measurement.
{"formula": "Rb2(H3PO4)(SeO4)", "space_group": "Pc", "property": "lattice thermal conductivity", "of": {"temperature_K": 600}, "method": {"name": "the phonons' Boltzmann equation with three-phonon, four-phonon and isotope scattering, and wave-like tunnelling between branches, on forces from r²SCAN", "program": "The DFT code, phono3py 4.13 and FourPhonon 1.3, with our own scripts for the force constants", "known_error": "In our tests near 300 K, some in PBEsol, crystals that were too anharmonic for this method or had imaginary modes came out at 0.3 to 4 times the measured value."}, "notes": ["The crystal is taken as perfectly ordered, and any mixing of its elements on one kind of site, as in a solid solution, would usually lower the conductivity, and greatly if their masses differ widely.", "An element's sites are numbered in the order in which the structure lists them.", "Wavevectors q are in the reciprocal axes of the conventional cell.", "The remaining notes are on the crystal's structure and ground state.", "The gap in r²SCAN is typically 20 to 30% too narrow, by our tests."], "caution": "Some of these results are doubtful; see the notes after them.", "values": {"conductivity_W_per_m_K": null}, "structure": {"cell": {"a": 7.478, "b": 7.7, "c": 9.683, "beta": 128.17}, "sites": [["Rb", "2a", 0, 0.0689, 0], ["Rb", "2a", 0.2165, 0.4373, 0.436], ["H", "2a", 0.5089, 0.3417, 0.8344], ["H", "2a", 0.6421, 0.2626, 0.2519], ["H", "2a", 0.7306, 0.2267, 0.6061], ["P", "2a", 0.762, 0.4449, 0.4727], ["Se", "2a", 0.469, 0.0626, 0.9695], ["O", "2a", 0.2641, 0.0791, 0.3829], ["O", "2a", 0.4327, 0.2181, 0.0687], ["O", "2a", 0.4662, 0.1527, 0.8125], ["O", "2a", 0.5202, 0.4756, 0.8333], ["O", "2a", 0.7202, 0.0285, 0.6138], ["O", "2a", 0.7846, 0.2935, 0.3761], ["O", "2a", 0.7589, 0.3571, 0.618], ["O", "2a", 0.9509, 0.4282, 0.0537]], "relaxed_in": "r²SCAN", "starting_structure": "a calculated one from the Materials Project"}, "ground_state": {"method": "r²SCAN", "program": "dft", "energy_above_hull_meV_per_atom": 0, "magnetic_order": "none"}, "notes_on_the_results": {"notes": ["The conductivity isn't settled, since at 600 K the calculated widths of its phonons are on average 36.0% of their frequencies, counting none as over 100%, and we trust this perturbation theory only up to 8%. Without four-phonon scattering, whose calculated rates are unsure once they are so high, the mean width would be 8.4%. The fitted force constants give no imaginary phonon.", "The solution itself came to 1.20 W/(m K), as a mean over directions. That and the figures below may be far off, and count as no values. In our tests, crystals that were too anharmonic mostly came out at 0.4 to 0.9 times their measured conductivities, but CuI at 4 times. The force constants were fitted to the forces in 142 randomly displaced supercells, with Born charges found by perturbation theory with r²SCAN.", "By direction, the solution came to 0.69 W/(m K) along a, 1.83 along b and 0.79 along c, and its principal values are 0.64, 1.14 and 1.83. The lowest lies 19° from a.", "The heat capacity is 2.27 MJ/(m³ K). In displacements as large as classical thermal motion's, the cubic forces are 23% of the harmonic ones. The strongest bonds set that figure, which says little of a loosely held atom. Over all the modes, most of which carry little heat, the phonons' widths are on average 36.0% of their frequencies, and would be 8.4% without four-phonon scattering. Four-phonon collisions make 61% of the scattering of those that carry the heat.", "Half of the heat is carried by phonons below 35 cm⁻¹, and nine tenths below 379, in a spectrum that reaches 2777 and whose widest gap runs from 1319 to 2394. Half is carried by free paths of over 1.0 nm, in modes that hold 0.79% of the heat capacity. Half is carried by phonons that are faster than 1.5 km/s, and half by those that live longer than 0.52 ps. These medians follow whichever modes still carry the heat, so more scattering can raise them. Those figures are of the mean over directions. In the worst one, half of the heat is carried by modes that hold 0.77% of the heat capacity, and the carriers' velocities have a median component that way of 0.91 km/s, and their lifetimes a median of 0.40 ps. In the best, those are 0.43%, 1.4 km/s and 0.43 ps.", "By frequency, in steps of 50 cm⁻¹ from zero, the shares of the heat are 69, 10, 2, 2, 3, 0, 3, 3, 2 and 2%, with 3% above 500. By branch, counted from the lowest at each wavevector, the first 6 carry 28, 20, 9, 10, 3 and 2%, and the other 84 together 28%.", "These are the 8 modes with the largest shares of the heat on this mesh of 175 wavevectors, each with its number of equivalent wavevectors, its frequency, speed and lifetime, and their joint share: branch 2 at q = (0, 1/5, 0), ×2, 17 cm⁻¹, 1.9 km/s, 5.0 ps, 5.1%; branch 1 at q = (0, 0, 1/5), ×2, 12 cm⁻¹, 1.4 km/s, 7.0 ps, 3.4%; branch 2 at q = (1/7, 0, −1/5), ×2, 12 cm⁻¹, 2.4 km/s, 2.4 ps, 3.1%; branch 1 at q = (1/7, 0, −1/5), ×2, 12 cm⁻¹, 1.7 km/s, 4.6 ps, 2.8%; branch 1 at q = (1/7, 0, 0), ×2, 11 cm⁻¹, 1.5 km/s, 5.4 ps, 2.8%; branch 1 at q = (0, 1/5, 1/5), ×4, 20 cm⁻¹, 1.6 km/s, 2.2 ps, 2.6%; branch 1 at q = (1/7, 1/5, −1/5), ×4, 18 cm⁻¹, 2.1 km/s, 1.2 ps, 2.5%; branch 1 at q = (2/7, 0, −1/5), ×2, 18 cm⁻¹, 1.9 km/s, 2.6 ps, 1.9%. The modes nearest Γ also stand for the longer waves that the mesh misses, so their shares, and those of the lowest frequencies, depend on the mesh. The four-phonon rates are sampled at random, so the lifetime and share of a mode that is scattered mostly that way can be far off.", "It would be 14% higher without four-phonon scattering, the same with one isotope of each element, and the same by relaxation times, which treat every collision as resisting the flow. Tunnelling between modes gives 93% of it, or 1.1 W/(m K), which is left out of the shares of the heat above. In grains of 100 nm, whose walls scatter every phonon, it is 1.20 W/(m K), or 100% as much. That includes 1.1 W/(m K) of tunnelling, which was calculated again with the walls' scattering added to the modes' widths. Of the heat in those grains, tunnelling aside, half is carried below 36 cm⁻¹ and nine tenths below 380, and the lowest three branches carry 56%. With tunnelling, the conductivity within such a grain is 0.69 W/(m K) along a, 1.83 along b and 0.79 along c. Tunnelling isn't calculated again for the mean values without four-phonon scattering and with one isotope of each element, but is held at 1.1 W/(m K).", "By the fitted force constants, the lowest optical mode at Γ is 24 cm⁻¹, with 49% of its kinetic energy on Rb (27% on Rb2 and 22% on Rb1), 28% on O and 16% on Se; and the lowest mode of the waves that double the cell, at q = (0, 0, 1/2), is 26 cm⁻¹, moving the atoms mostly along b, with 42% of its kinetic energy on Rb (23% on Rb2 and 19% on Rb1), 31% on O and 19% on Se. Under 40 cm⁻¹ the fit can be off by tens of cm⁻¹, and can hide a weak instability. A mode can be low because its atoms are heavy, so these shares needn't show which atom is held most loosely.", "At 600 K its phonons are strongly damped. Heat then also shifts their frequencies, which is left out, and can change the value by a third or more. The widths and the four-phonon share may be too high, and the conductivity too low, since the crystal has stiff bonds, with phonons up to 2777 cm⁻¹, and where such bonds swing, as in a molecular ion, this method can overstate four-phonon scattering. Hydrogen's zero-point motion is large, and its effect on the force constants is left out. In our test, r²SCAN gave LiH 1.5 times its measured conductivity, and NaH 3 times a pressed pellet's.", "A separate calculation of its harmonic spectrum, by frozen waves, found no imaginary mode at its own wavevectors.", "The remaining notes are on the crystal's structure and ground state.", "Learned potentials relaxed some other structures of this formula and put them higher, and DFT didn't calculate them, so one may still be lower."]}, "run_times": {"this_property": ["Drawing of randomly displaced supercells: 7 s on 4 vCPUs (AMD EPYC).", "r²SCAN single point, 146 runs: from 6 s (120 atoms, 2 k-points) to 58 s (150 atoms, 4 k-points) on 16 vCPUs, summing to 46 min.", "r²SCAN DFPT permittivity and Born charges with their ground state (30 atoms, 3×3×3 k-mesh, further k-points of its own for the field's response): 37 s on 16 vCPUs (Intel Xeon).", "phono3py and FourPhonon, phonon Boltzmann transport with three-phonon scattering and randomly sampled four-phonon processes, after a fit of force constants to given forces (30 atoms, 175 three-phonon q-points): 23 min on 32 vCPUs (AMD EPYC).", "Together these used 24 vCPU-hours."]}}